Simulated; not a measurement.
{"formula": "BaHgS2", "space_group": "Pmc2_1", "property": "the gap in a hybrid made for molecules, with unscreened exchange at long range", "method": {"name": "a long-range corrected hybrid, starting from the crystal as relaxed in r²SCAN+rVV10", "program": "dft", "settings": {"hybrid": "CAM-B3LYP"}, "run_in": "CAM-B3LYP", "as_run": ["The DFT code calculated the crystal as relaxed in r²SCAN+rVV10, with no atom moved, in CAM-B3LYP, which has 19% exact exchange at short range and 65% at long range, with parameters fitted to molecules."], "in_general": "CAM-B3LYP (Yanai et al., 2004) and LC-ωPBE (Vydrov and Scuseria, 2006) lack a crystal's screening. Spin–orbit coupling and zero-point motion are left out. Allowing for those, in our tests CAM-B3LYP's gaps were 1 to 3 eV too wide in semiconductors and main-group oxides, and LC-ωPBE's 4 to 5, reaching 5 and 7 with partly filled d shells. CAM-B3LYP was within about 1 eV in alkali halides and alkaline-earth fluorides. The DFT code gives the levels and the moments. Our own scripts find the band edges, taking levels between the k-mesh's points from a like hybrid of shorter range."}, "notes": ["The DFT code calculated the crystal as relaxed in r²SCAN+rVV10, with no atom moved, in CAM-B3LYP, which has 19% exact exchange at short range and 65% at long range, with parameters fitted to molecules."], "values": {"band_gap_by_CAM-B3LYP_in_eV": 4.52}, "structure": {"cell": {"a": 4.218, "b": 14.363, "c": 7.337}, "sites": [["Ba", "2a", 0, 0.1015, 0], ["Ba", "2a", 0, 0.3911, 0.3221], ["Hg", "2b", 0.5, 0.142, 0.5035], ["Hg", "2b", 0.5, 0.3523, 0.8395], ["S", "2a", 0, 0.2234, 0.6155], ["S", "2b", 0.5, 0.0159, 0.2745], ["S", "2b", 0.5, 0.262, 0.1067], ["S", "2b", 0.5, 0.4688, 0.6142]], "relaxed_in": "r²SCAN+rVV10", "starting_structure": "a measured one from the Crystallography Open Database"}, "notes_on_the_results": {"notes": ["Band gap (CAM-B3LYP): 4.52 eV, indirect, from a point near k = (0.05, 0, 0) to the zone-boundary point k = (0, 0.5, 0). At their nearest, the two edges' k-points lie 0.23 Å⁻¹ apart. The least direct gap is 4.59 eV, at the zone-boundary point k = (0, 0.5, 0). r²SCAN+rVV10's own gap is 1.44 eV, and its least direct gap is 1.49 eV. Here k is in the reciprocal axes of the conventional cell."]}, "run_times": {"this_calculation": ["CAM-B3LYP single point (16 atoms, 32 k-points): 81 s on 32 vCPUs (AMD EPYC).", "The DFT code, double-range-separated hybrid single point with band energies (16 atoms, 32 k-points, bands at 4 k-points): 88 s on 32 vCPUs (AMD EPYC).", "Together these used 90 vCPU-minutes."]}}